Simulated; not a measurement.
{"fragment": "I", "formula": "I", "covered_by": "Cl*, 10 in the cell, or 8.5 a nm²", "face": "CoSi(100)", "about": "Part of a network of reactions for the thermal atomic layer deposition of CoSi on itself. The slab was cut from the crystal at rev-vdW-DF2's lattice (a = 4.419 Å), and is 7.5 Å thick, with its lowest 50% of atoms held and Co and Si outermost. In rev-vdW-DF2 it had the lowest surface energy, by only 1 to 3%, of 29 endings of 6 low-index faces that aren't polar, each in its smallest cell, at chemical potentials midway between those of the film's equilibria with its two neighbouring solids. In rev-vdW-DF2's tests of this slab with Cl, CO and an adatom, a finer k-mesh than the energies' moved an energy of adsorption by up to 0.008 eV (0.5%), a wider cell (where the site was the same) by 0.005 eV (0.3%), and more held layers by 0.01 eV (0.7%), where the percentages are of those energies' mean size. The clean slab has no moment in rev-vdW-DF2, but r²SCAN+rVV10 has a magnetic state that is 20 meV an atom lower, which isn't used.", "method": "Plane-wave PAW DFT in our DFT code. rev-vdW-DF2 made the structures and vibrations, from starts that learned potentials proposed, and r²SCAN+rVV10, optB88-vdW and RPBE are single points on those structures. optB88-vdW is close kin to rev-vdW-DF2, so their agreement shows little. RPBE has no dispersion, so it binds large fragments too weakly, to the slab and to each other. A star marks what is adsorbed. Energies are electronic, with no zero-point energy unless they say so. PET-MAD ran with D3 dispersion. The slab is Co48Si48, with its lowest 48 atoms held, in a cell of 1.17 nm² by 22.5 Å, with a dipole correction. Its k-mesh is 2×2 shifted for structures and 3×3 for energies, which are extrapolated from a Gaussian smearing of 0.2 eV. Each energy had a search for lower electronic states. rev-vdW-DF2's also tested for a magnet, and the other methods have spin only where it found one. In a bond or a structure the slab's atoms are marked (s) and the layer's (l), and z is from the slab's highest atom under the layer alone. Atoms count as bonded within 1.22 times the sum of their covalent radii plus 0.1 Å, and hollows of different stacking aren't told apart. Wavenumbers are with the slab held still, so by the reduced mass the stretch of a bond to one of its atoms is too low, by up to about half where that atom is much the lighter. The layer is held still too, so the stretch of a heavy atom's bond to one of its light atoms can be several times too low. The layer's copies are spectators, and whatever the equation names is added to them. Every structure has that same count, which stay whole on the slab but are arranged anew, and its energy is taken against the layer alone, as its own search arranged it, which needn't be the lowest way. What is added can squeeze the spectators into the rest of a small cell, which can cost more than on a wide face at this coverage. Only a metal atom that is added, bare or in a complex, may bond to spectators, and not if one of its ligands is their like. Any other bond to one counts as another species, and so as another step. Whether such a layer would form, or last at a process's temperature, isn't tested here.", "the_layer_alone_in_rev-vdW-DF2": {"copies_by_their_bonds": {"Cl to 1 Co and 1 Si": 8, "Cl to 1 Si": 2}, "it_rebuilds_the_face": "It moves atoms of the slab by up to about 1.1 Å."}, "known_errors": ["Against 9 binding energies of H, O and small molecules on Ru, Rh and Ir, derived from measurements, the mean absolute error was 0.33 eV (29% of the mean size) in rev-vdW-DF2, 0.49 (43%) in r²SCAN+rVV10, 0.33 (29%) in optB88-vdW and 0.29 (25%) in RPBE. In rev-vdW-DF2, all of them were too strong. RPBE's error is mostly that of NH₃ and two alkanes, which it binds too weakly or not at all. In rev-vdW-DF2, 7 differences between them of over 0.2 eV (0.61 on average) were 25% off, and 100% had the right sign. So rev-vdW-DF2 missed our pass mark (0.2 eV and 25%, with differences under 50% off and 85% right in sign). Trends between faces are barely tested. No measured case had a halogen, a precursor or a large ligand, or was on Mo or a compound.", "That check is of clean faces. Among spectators only two values were checked, water's binding among O on Ru and CO's barrier to burning among O on Rh (with 0.44 of a layer, against the measured 0.5), and the mean absolute error was 0.18 eV (20% of the mean size) in rev-vdW-DF2, 0.33 (37%) in r²SCAN+rVV10, 0.18 (21%) in optB88-vdW and 0.27 (30%) in RPBE. These are too few for a pass.", "A lower arrangement may exist. A fragment that is no step's reactant has seldom had such a start.", "Of 161 random states and tops on covered faces, a search twice as long from another seed found one lower by over 0.1 eV for 29 (18%), by 1.12 eV at most, and only a higher one for 25. It found one for 1 of the 2 that had none.", "In 14 random cases with no spin in the narrower cells, VASP's r²SCAN+rVV10 gave the saddles' heights over their two ends within 0.008 eV of this program's on average (1.0% of their mean size), and 0.04 eV at worst."], "search": "The learned potential PET-MAD relaxed 124 starts, and then 64 changes to the lowest. Some were set aside, as one of the slab's atoms left its site (5 starts); it bonded to a spectator (4 starts); a spectator rose out of contact with the slab (1 start). Another learned potential relaxed the lowest again. DFT relaxed 5 of the proposed structures.", "reaction": "I(g) → I*", "its_energy_eV": {"covered": {"rev-vdW-DF2": -1.18, "r²SCAN+rVV10": -1.26, "optB88-vdW": -0.94, "RPBE": 0.0, "range": "1.26 eV, 149% of their mean size (0.32 eV without RPBE)", "signs": "too near zero to tell"}, "clean": {"rev-vdW-DF2": -2.7, "r²SCAN+rVV10": -2.79, "optB88-vdW": -2.69, "RPBE": -2.19}}, "rise_from_the_clean_face_eV": {"rev-vdW-DF2": 1.53, "r²SCAN+rVV10": 1.53, "optB88-vdW": 1.74, "RPBE": 2.19, "range": "0.66 eV, 38% of their mean size (0.21 eV without RPBE)", "signs": "agree"}, "in_rev-vdW-DF2": {"bonded": "I to 2 Co and 3 Si", "bonded_on_the_clean_face": "I to 1 Co and 1 Si", "bonds_to_the_slab_Å": {"I1–Co(s)": [2.59, 2.74], "I1–Si(s)": [3.04, 3.06, 3.12]}, "bader_charge_e": -0.07, "work_function_eV": {"the_layer_alone": 5.66, "with_it": 5.58}, "wavenumbers_cm-1": "76 93 122", "to_the_nearest_spectators_Å": ["I1–Cl(l) 3.35", "I1–Cl(l) 3.43", "I1–Cl(l) 3.47"], "structure_Å": "I1 0.00 0.00 1.04; Co(s) -0.63 0.61 -1.55; Si(s) 1.56 -0.34 -1.57; Si(s) 1.08 2.22 -0.74; Si(s) -2.26 -1.10 -0.80; Co(s) -0.09 -1.87 -0.74; Cl(l) -3.31 -0.49 1.00; Cl(l) 0.48 3.39 1.14; Cl(l) 0.38 -3.45 1.11"}, "notes_on_the_results": {"doubts": ["I*, with the layer, moves an atom of the slab by about 1.12 Å, so it doesn't simply lie on the face as that was cut."]}, "run_times": ["a search for a fragment's layers with the learned potential PET-MAD (114 atoms): 3,923 s on 16 vCPUs (AMD EPYC).", "anneals by molecular dynamics, and relaxations with a learned potential, and not DFT (106 atoms): 85 s on one shared H100.", "relaxations with a learned potential, and not DFT, 2 runs (106 to 107 atoms): 1 s each on one shared H100.", "rev-vdW-DF2 relaxation of a slab in our DFT code, 10 runs (106 to 107 atoms): 96 to 339 s each on 16 vCPUs (AMD EPYC, Intel Xeon).", "rev-vdW-DF2 single point on a slab in our DFT code, with a search for lower electronic states, 5 runs (106 to 107 atoms): 41 to 1,058 s each on 16 vCPUs (AMD EPYC).", "a search for a fragment's poses with the learned potential PET-MAD (97 atoms): 47 s on 16 vCPUs (AMD EPYC).", "a search for a fragment's poses among spectators with the learned potential PET-MAD (107 atoms): 601 s on 16 vCPUs (AMD EPYC).", "r²SCAN+rVV10 single point on a slab in our DFT code, with a search for lower electronic states, 2 runs (106 to 107 atoms): 230 to 436 s each on 16 vCPUs (AMD EPYC, Intel Xeon).", "optB88-vdW single point on a slab in our DFT code, with a search for lower electronic states, 2 runs (106 to 107 atoms): 66 to 70 s each on 16 vCPUs (AMD EPYC).", "RPBE single point on a slab in our DFT code, with a search for lower electronic states, 2 runs (106 to 107 atoms): 48 to 55 s each on 16 vCPUs (AMD EPYC).", "rev-vdW-DF2 force constants of an adsorbate by finite differences in our DFT code (107 atoms): 141 s on 16 vCPUs (Intel Xeon)."]}